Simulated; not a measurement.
{"formula": "LiAgTcF6", "space_group": "P-31c", "property": "band gap", "method": {"name": "HSE06, without phonons or spin–orbit coupling", "program": "dft", "known_error": "In our one test on a magnet of a 4d or 5d metal HSE06's gap was about 2 eV wider than the measured one, and in 44 magnetic insulators of 3d metals it missed by 0.7 eV on average."}, "notes": ["HSE06's band edges were sought on its k-mesh, at points where the ground state's bands lie at or near their edges, and where its own levels pointed to a narrower gap. So a place that symmetry doesn't fix is usually taken from those bands, and is only rough.", "Excitations within a partly filled d shell can absorb light far below this gap.", "Coordinates of k are in the reciprocal axes of the conventional cell.", "The remaining notes are on the crystal's structure and ground state.", "r²SCAN can choose the wrong magnetic order, or give one to a crystal that really has none."], "caution": "The crystal's structure or ground state is in some doubt; see the notes after the results.", "values": {"band_gap_eV": 3.93, "gap_type": "direct", "valence_top_at": "near k = (0.66, −0.33, 0.31)", "conduction_bottom_at": "near k = (0.66, −0.33, 0.31)", "least_direct_gap_eV": 3.93}, "structure": {"cell": {"a": 5.236, "c": 10.434}, "sites": [["Li", "2c", "1/3", "2/3", 0.25], ["Ag", "2b", 0, 0, 0], ["Tc", "2d", "2/3", "1/3", 0.25], ["F", "12i", 0.0123, 0.3685, 0.6473]], "relaxed_in": "r²SCAN", "starting_structure": "a calculated one from the Alexandria database"}, "ground_state": {"method": "r²SCAN", "program": "dft", "energy_above_hull_meV_per_atom": 12, "band_gap_eV": 2.42, "magnetic_order": "antiferromagnetic", "kind_of_order_is_decided_in_this_method": false}, "notes_on_the_results": {"notes": ["The conduction bands are as low at a point near k = (0.33, 0.29, 0.08), to within 0.01 eV.", "The remaining notes are on the crystal's structure and ground state.", "The magnetic order is undecided, since the lowest states are too close to rank with confidence.", "The gap depends on the order: in r²SCAN and on the same k-points, another state, with a net moment of 3.0 μB per formula unit, has a gap that is 0.19 eV narrower."]}, "run_times": {"this_property": ["HSE06 single point with band energies (18 atoms, 32 k-points, bands at 3 k-points, spin-polarised): 54 s on 16 vCPUs (AMD EPYC)."]}}